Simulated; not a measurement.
{"formula": "Na2WO4", "space_group": "Fd-3m", "property": "the electronic and static permittivities, Born charges and optical vibrations at Γ", "method": {"name": "the dielectric response, starting from the crystal as relaxed in LDA", "program": "our DFT code", "run_in": "LDA", "as_run": ["Our DFT code calculated the response to a field and the vibrations at Γ by perturbation theory in LDA, for the relaxed crystal."], "by_quantity": ["birefringence: LDA, of the electrons alone, at long wavelengths; in size", "refractive index: LDA, of the electrons alone, at long wavelengths"], "in_general": "Perturbation theory gives the electronic permittivity and, except in most magnets, the Born charges. Where it can't take the ground state's functional, another stands in. Harmonic vibrations give the ions' part. Against measurements, r²SCAN's electronic permittivity was typically 5% off (HSE06's 2%), at worst 31% high or 66% low, and the top frequency 3%. Across 120 crystals, r²SCAN's static permittivity was typically 4% off below 20, and 21% above. Our DFT code gives the electrons' response and force constants. A repeat uses VASP. Our own scripts take slopes where runs give only forces or Berry phases, impose symmetry and sum rules, find the modes, and apply Gonze and Lee's formulas."}, "notes": ["Our DFT code calculated the response to a field and the vibrations at Γ by perturbation theory in LDA, for the relaxed crystal."], "structure": {"origin_choice": 2, "cell": {"a": 8.931}, "sites": [["Na", "16c", 0, 0, 0], ["W", "8b", 0.375, 0.375, 0.375], ["O", "32e", 0.2601, 0.2601, 0.2601]], "relaxed_in": "LDA", "starting_structure": "a measured one from the Crystallography Open Database"}, "values": {"electronic_permittivity": 2.95, "static_permittivity": 5.7, "refractive_index": 1.718, "birefringence": 0, "lowest_optical_vibration_at_Γ_in_cm⁻¹": 96, "highest_vibration_at_Γ_without_the_longitudinal_shift_in_cm⁻¹": 943, "highest_vibration_at_Γ_with_the_longitudinal_shift_in_cm⁻¹": 943}, "notes_on_the_results": {"notes": ["Electronic permittivity ε∞, with the ions held: 2.95. Well below the gap and above the vibrations, the mean gives a refractive index of 1.718.", "Born charges in e, as means over directions: Na +1.23 (principal values +0.78, +1.45 and +1.45), W +3.25, O −1.43 (principal values −2.50, −0.89 and −0.89).", "Static permittivity, with the ions free and the cell held: 5.66. Of the 2.71 that the ions add to the mean, 1.05 comes from the vibration at 241 cm⁻¹ (kinetic energy 95% Na), 0.78 from that at 299 cm⁻¹ (80% O and 13% Na) and 0.46 from that at 841 cm⁻¹ (88% O and 12% W). The lowest vibration that adds 0.1 or more is at 174 cm⁻¹ (76% Na and 17% W), and adds 0.42. The polar vibrations' mean frequency, weighted by what each adds and taken over inverse squares, is 256 cm⁻¹.", "Optical vibrations at Γ, without the longitudinal shift, in cm⁻¹: 96 (×3), 129 (×3), 174* (×3), 178 (×3), 216 (×2), 241* (×3), 255 (×3), 292, 299* (×3), 313 (×2), 372 (×3), 381 (×2), 827 (×3), 841* (×3), 938, 943. Those marked * are infrared-active. The lowest one's kinetic energy is 83% W and 17% O, and the highest one's 100% O. With the field that a long polar wave brings, the polar vibrations reach 909 cm⁻¹ at most, so the highest frequency is still the 943 of one that isn't polar."]}, "run_times": {"this_calculation": ["Our DFT code, LDA DFPT Γ-point phonons, permittivity and Born charges with their ground state (14 atoms, 4×4×4 k-mesh): 46 s on 4 vCPUs (AMD EPYC)."]}}